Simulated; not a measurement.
{"formula": "Fr6Co2O5", "space_group": "Cm", "property": "magnetic ground state among collinear orders", "method": {"name": "r²SCAN+U+rVV10 (U = 2.3 eV on Co)", "program": "dft", "known_error": "On oxides and halides with a U in our tests, it told rightly whether a magnet has a net moment or is an antiferromagnet in 158 of 184, missed measured ordered moments by 0.3 μB on average, and gave an order to 10 of 11 that really have none."}, "notes": ["The moments are spins alone, and a site's is that within a sphere whose radius is about 0.4 of its atom's shortest bond.", "A label such as Co1 counts that element's sites, in the structure's order.", "The values with spin–orbit coupling rest on a further run, with no atom moved and the spins started along c. All the others leave it out.", "Nearly all the compounds of Fr from which the hull is built are copies of like elements' compounds, so a missing competing phase is likelier than usual.", "In our tests on oxides, the gap in r²SCAN with a U missed measured ones by 0.5 eV on average, and was about as often too wide as too narrow."], "caution": "Some of these results are doubtful; see the notes after them.", "values": {"magnetic_order": "antiferromagnetic", "kind_of_order_is_decided_in_this_method": true, "net_moment_μB_per_formula_unit": 0.0, "site_moments_μB": {"Co1": [2.34, -2.34], "Co2": [2.35, -2.35], "O2": [0.15, -0.15], "O3": [0.15, -0.15]}, "with_spin_orbit": {"sizes_of_spin_moments_μB": {"Co": 2.34}}, "without_it_on_the_same_k_points": {"sizes_of_spin_moments_μB": {"Co": 2.35}}, "list_of_orders": [{"order": "the ground state's order (spins opposed in all of the Co1–Co2 pairs at 3.85 Å, all at 5.74 Å and none at 6.94 Å)", "energy_meV_per_magnetic_atom": -40}, {"order": "spins opposed in all of the Co1–Co2 pairs at 3.85 Å, all at 5.74 Å and all at 6.94 Å", "energy_meV_per_magnetic_atom": -39}, {"order": "spins opposed in all of the Co1–Co2 pairs at 3.85 Å, none at 5.74 Å and none at 6.94 Å", "energy_meV_per_magnetic_atom": -38}, {"order": "spins opposed in none of the Co1–Co2 pairs at 3.85 Å, all at 5.74 Å and all at 6.94 Å", "energy_meV_per_magnetic_atom": -1.2}, {"order": "parallel spins", "energy_meV_per_magnetic_atom": 0}]}, "structure": {"cell": {"a": 7.507, "b": 12.489, "c": 7.414, "beta": 96.58}, "sites": [["Fr", "2a", 0, 0, 0], ["Fr", "2a", 0.2885, 0, 0.5987], ["Fr", "4b", 0.1394, 0.2877, 0.8055], ["Fr", "4b", 0.1377, 0.2623, 0.3064], ["Co", "2a", 0.4397, 0, 0.1207], ["Co", "2a", 0.8337, 0, 0.5011], ["O", "2a", 0.6149, 0, 0.3343], ["O", "4b", 0.3503, 0.1292, 0.0343], ["O", "4b", 0.4303, 0.3703, 0.5759]], "relaxed_in": "r²SCAN+U+rVV10 (U = 2.3 eV on Co)", "starting_structure": "a guess, made by putting other elements into another crystal's structure, with its cell estimated from like compounds, by learned potentials and a fit to DFT's volumes"}, "ground_state": {"method": "r²SCAN+U+rVV10", "program": "dft", "energy_above_hull_meV_per_atom": 9}, "notes_on_the_results": {"notes": ["By their coarse meshes of k-points, the list's energies can be several meV off.", "Spins are opposed in all of the Co1–Co2 pairs at 3.85 Å. The spins form alternating (120) layers, 2.4 Å apart. The pairs that O bridges at over 140° are Co–O–Co at 3.85 Å (165°), all opposed.", "This is the lowest state found from 22 collinear starts. The list's distances and energies, per Co, are from rougher runs with fewer k-points, on one structure close to the final one. With the two compared states relaxed and with the full k-points, this state lies 34 meV per Co below parallel spins. The list leaves out further states, from −0.9 up.", "The electrons with a U may settle in several states, and this is the lowest that a search found in this cell."]}}